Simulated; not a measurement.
{"formula": "Ca2Ni4SnSb3", "space_group": "P-4m2", "property": "Mössbauer parameters", "of": {"nucleus": "121Sb"}, "method": {"name": "r²SCAN", "program": "dft", "known_error": "In our tests its isomer shifts missed 16 measured ones by 0.5 mm/s on average, and its quadrupole couplings missed 83 measured ones of various elements, three of them Sb's, by 10% in the median."}, "notes": ["The parameters are for atoms at rest. Velocities are for the γ ray of 37.13 keV. The coupling is eQVzz, for the ground level's tabulated quadrupole moment Q of −543 mb (Stone, IAEA, INDC(NDS)-0833, 2021). A site's number counts its element's sites in the structure's order.", "The isomer shift is against InSb, from the density at the nucleus by a straight line that is fitted to the measured shifts of 16 sites. In our tests that line put InSb itself at +0.47 mm/s, and not at zero. How well it ranks similar crystals hasn't been tested.", "Spin–orbit coupling is left out, which can move the gradients at and beside Sn and Sb. In our tests it moved some heavy elements' by next to nothing, and Bi's in Bi₂Se₃ by over half.", "Where the asymmetry is near 1, the signs and Vzz's axis say little."], "values": {"sites": {"Sb1": {"isomer_shift_mm_per_s": 1.09, "quadrupole_coupling_mm_per_s": 7.23, "Vzz_1e21_V_per_m2": -16.5, "asymmetry": 0, "Vzz_axis": "along c"}, "Sb2": {"isomer_shift_mm_per_s": 2.04, "quadrupole_coupling_mm_per_s": -0.28, "Vzz_1e21_V_per_m2": 0.63, "asymmetry": 0.81, "Vzz_axis": "at right angles to c"}}, "mean_isomer_shift_mm_per_s": 1.72}, "structure": {"cell": {"a": 4.367, "c": 10.255}, "sites": [["Ca", "2g", 0, 0.5, 0.2383], ["Ni", "1a", 0, 0, 0], ["Ni", "1b", 0.5, 0.5, 0], ["Ni", "2g", 0, 0.5, 0.6297], ["Sn", "1c", 0.5, 0.5, 0.5], ["Sb", "1d", 0, 0, 0.5], ["Sb", "2g", 0, 0.5, 0.8727]], "relaxed_in": "r²SCAN", "starting_structure": "a calculated one from the Alexandria database"}, "ground_state": {"method": "r²SCAN", "program": "dft", "energy_above_hull_meV_per_atom": 25, "magnetic_order": "none"}, "notes_on_the_results": {"notes": ["By Löwdin's projections, Sb1's valence shell holds 1.58 s and 3.58 p electrons, of which the p orbital along the axis of Vzz holds 1.36 electrons, and the two across it 1.11 each on average; Sb2's valence shell holds 1.58 s and 3.88 p electrons, of which the p orbital along the axis of Vzz holds 1.30 electrons, and the two across it 1.29 each on average. These counts move charge from anions to cations, so they compare only between sites with like neighbours, and to about 0.03 electron. In our tests such counts followed large changes of a gradient, but not always those of about 10%. In a few test crystals an s electron was worth about −19 mm/s of shift, and a p electron +1."]}, "run_times": {"this_property": ["r²SCAN single point with electric field gradients (10 atoms, 2,028 k-points): 27 s on 16 vCPUs (AMD EPYC).", "r²SCAN single point with electric field gradients (10 atoms, 968 k-points): 71 s on 4 vCPUs (AMD EPYC).", "r²SCAN single point (10 atoms, 432 k-points): 64 s on 4 vCPUs (AMD EPYC).", "Together these used 16 vCPU-minutes."]}}